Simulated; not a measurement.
{"formula": "Cr2TiTe4", "space_group": "C2/m", "property": "relaxed structure and formation energy", "method": {"name": "r²SCAN+rVV10", "program": "dft", "known_error": "On compounds with a large volume per atom in our tests, it missed measured formation enthalpies by 0.06 eV per atom and volumes by 1.7% on average. Its competing phases and elements may have used any of our builds. Put on one zero, their energies agreed within 0.13 meV per atom in nine of ten, but about one magnetic run in fifty ended in another state."}, "notes": ["A learned potential took the relaxation's first steps, and DFT finished it. No distortion of lower symmetry was looked for, except any that an order of spins or orbitals brings, so the crystal may be unstable against one.", "The values with spin–orbit coupling rest on a further run, with no atom moved and the spins started along c. All the others leave it out.", "The hull is built from a list of measured and predicted phases of these elements, in the same method. Most of those were relaxed by a learned potential and then loosely by DFT, which in a few left the potential's cell as it was.", "In our tests the cohesive energies of 22 transition metals missed by 0.4 eV per atom on average, and a compound carries its elements' errors in proportion.", "The states at the Fermi level are averaged over about 0.1 eV.", "A label such as Te1 counts that element's sites, in the structure's order.", "The formation energy is relative to antiferromagnetic bcc Cr, ω-Ti (lower in r²SCAN+rVV10 than its usual form) and trigonal Te.", "r²SCAN+rVV10 can give a metal moments that are too large, or that the real one lacks, and can choose the wrong order."], "values": {"formation_energy_eV_per_atom": -0.609, "energy_above_hull_meV_per_atom": 0, "cohesive_energy_eV_per_atom": 3.81, "band_gap_eV": 0.0, "states_at_fermi_level_per_eV_per_atom": 0.17, "unenhanced_sommerfeld_coefficient_mJ_per_K2_per_mol_of_atoms": 0.41, "density_g_per_cm3": 6.3, "volume_Å3_per_atom": 24.93, "magnetic_order": "ferromagnetic", "kind_of_order_is_decided_in_this_method": true, "net_moment_μB_per_formula_unit": 8.0, "formation_energy_with_spin_orbit_eV_per_atom": -0.602, "band_gap_with_spin_orbit_eV": 0.0, "states_at_fermi_level_with_spin_orbit_per_eV_per_atom": 0.18, "dimensions_of_bonding": 3, "is_polar": false, "nearest_neighbours_Å": {"Cr–Te": 2.71, "Ti–Te": 2.79}, "neighbours": {"Cr": "6 Te at 2.71 to 2.84 Å and 1 Ti at 3.28 Å [CrTe₆ octahedron, angles 83 to 96°]", "Ti": "6 Te (2 at 2.79 and 4 at 2.83 Å) and 2 Cr at 3.28 Å [TiTe₆ octahedron]", "Te1": "3 Cr (2 at 2.71 and 1 at 2.75 Å) and 1 Ti at 2.79 Å", "Te2": "3 Cr (1 at 2.80 and 2 at 2.84 Å) and 2 Ti at 2.83 Å"}, "shortest_distances_of_other_pairs_Å": {"Cr–Cr": 3.83, "Ti–Ti": 3.94}, "lowest_mixture_of_other_formulas": [{"formula": "Cr3Te4", "space_group": "C2/m", "share_of_atoms": 0.5, "formation_energy_eV_per_atom": -0.456, "structure_is_from": "the Materials Project"}, {"formula": "CrTi2Te4", "space_group": "C2/m", "share_of_atoms": 0.5, "formation_energy_eV_per_atom": -0.75, "structure_is_from": "the Materials Project"}], "energy_above_that_mixture_meV_per_atom": -6}, "structure": {"cell": {"a": 14.369, "b": 3.937, "c": 7.02, "beta": 118.48}, "sites": [["Cr", "4i", 0.2594, 0, 0.2761], ["Ti", "2a", 0, 0, 0], ["Te", "4i", 0.1235, 0, 0.45], ["Te", "4i", 0.3667, 0, 0.0315]], "relaxed_in": "r²SCAN+rVV10", "before_relaxation": {"source": "a calculated one from the Materials Project", "space_group": "C2/m", "cell": {"a": 14.287, "b": 3.959, "c": 7.078, "beta": 118.97}, "sites": [["Cr", "4i", 0.2588, 0, 0.2755], ["Ti", "2a", 0, 0, 0], ["Te", "4i", 0.1224, 0, 0.4487], ["Te", "4i", 0.3661, 0, 0.0306]]}}, "notes_on_the_results": {"notes": ["Through its 6 Te, Cr shares a face with 1 Ti, edges with 6 Cr, and corners with 6 Ti. Through its 6 Te, Ti shares faces with 2 Cr, edges with 2 Ti, and corners with 12 Cr.", "An estimate puts this formula's other structure higher. It rests on a stored DFT result in the DFT code's r²SCAN, shifted by a fit to the scale of the DFT code's r²SCAN+rVV10. Only the shift depends on a structure that a learned potential relaxed. The nearest is in space group Cm, and is estimated to lie about 10 meV per atom higher.", "The relaxed crystal is itself among the listed phases, one from the Materials Project, and the Materials Project or the COD lists a sample in its space group.", "It has no gap, as the valence and conduction bands overlap, by at least 0.25 eV.", "With spin–orbit coupling it has no gap, as the valence and conduction bands, of both spins together, overlap by at least 0.43 eV. Without it there is none, as they overlap by at least 0.25 eV. The two overlaps come from different k-points, so a change in them needn't all be the coupling's."]}, "run_times": {"relaxation_and_ground_state": ["r²SCAN+rVV10 single point (7 atoms, 60 k-points, spin-polarised): 8 s on 4 vCPUs (AMD EPYC).", "r²SCAN+rVV10 single point, 23 runs (spin-polarised): from 8 s (7 atoms, 240 k-points, light settings) to 57 s (28 atoms, 120 k-points, light settings) on 16 vCPUs (AMD EPYC), summing to 6.5 min.", "r²SCAN+rVV10 relaxation, 2 runs (spin-polarised): 19 s (7 atoms, 240 k-points, 6 steps) and 28 s (14 atoms, 135 k-points, 5 steps) on 16 vCPUs (AMD EPYC).", "r²SCAN+rVV10 single point, 2 runs (spin-polarised, light settings): 70 s (7 atoms, 240 k-points) and 3.5 min (14 atoms, 180 k-points) on 16 vCPUs (AMD EPYC).", "r²SCAN+rVV10 single point with band energies, 4 runs (7 atoms, 512 k-points, spin-polarised): from 15 s (bands at 5 k-points) to 35 s (bands at 372 k-points) on 16 vCPUs (AMD EPYC), summing to 86 s.", "r²SCAN+rVV10 single point with density of states (7 atoms, 108 k-points, 864-point k-mesh for the density of states, spin-polarised): 10 s on 16 vCPUs (AMD EPYC).", "r²SCAN+rVV10+SOC single point with density of states (7 atoms, 108 k-points, 864-point k-mesh for the density of states): 2.0 min on 16 vCPUs (AMD EPYC).", "r²SCAN+rVV10+SOC single point with band energies (7 atoms, 108 k-points, bands at 17 k-points): 68 s on 16 vCPUs (AMD EPYC).", "Together these used 4.4 vCPU-hours."]}}